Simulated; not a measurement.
{"formula": "LaCo6Si6", "space_group": "P6/mmm", "property": "Bader charges", "method": {"name": "r²SCAN, with Bader's analysis of the density", "program": "our DFT code", "known_error": "In our tests on over 100 crystals, our DFT code's and VASP's mean charges of an element differed by 0.01 e in the median, and by about 0.3 e at most, in perchlorates, where our DFT code's match a calculation with all the electrons."}, "notes": ["Sites are numbered by element in the order of the structure's list, and are given only where an element's atoms differ by 0.05 e or more.", "A Bader charge is not an oxidation state: in a salt it's usually smaller, and in an alloy it also counts how the atoms share the space.", "Our own script averages the atoms' charges, and gives any maximum of the density on a bond between two like atoms of a non-metal or metalloid to those atoms.", "Electrons between the atoms, as in an electride, count as an atom's unless the density has a maximum there.", "The remaining notes are on the crystal's structure and ground state.", "r²SCAN puts the magnetic metals Cr, Fe and Co too low in energy beside many of their compounds, so one that has been made can seem unstable, most of all where that element is among its competing phases."], "values": {"mean_charges_e": {"La": 1.24, "Co": -0.33, "Si": 0.12}, "charges_of_unlike_sites_e": {"Si1": -0.11, "Si2": 0.43, "Si3": 0.04}, "mean_basin_volumes_Å3": {"La": 16.9, "Co": 11.5, "Si": 12.9}}, "structure": {"cell": {"a": 4.97, "c": 7.651}, "sites": [["La", "1a", 0, 0, 0], ["Co", "6i", 0.5, 0, 0.2567], ["Si", "2c", "1/3", "2/3", 0], ["Si", "2d", "1/3", "2/3", 0.5], ["Si", "2e", 0, 0, 0.3524]], "relaxed_in": "r²SCAN", "starting_structure": "a guess, made by putting other elements into a known structure and scaling its cell"}, "ground_state": {"method": "r²SCAN", "program": "our DFT code", "energy_above_hull_meV_per_atom": 259, "magnetic_order": "none"}, "run_times": {"this_property": ["Our DFT code, r²SCAN single point with Bader charges (13 atoms, 700 k-points): 26 s on 4 vCPUs (AMD EPYC)."]}}